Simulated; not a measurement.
{"material": "Zr on CdS(0001)", "family": "semiconductors under one contact", "design": {"semiconductor": "CdS", "face": "(0001)", "contact": "Zr"}, "name": "Zr on CdS(0001)", "semiconductor": "CdS", "semiconductor_face": "(0001)", "contact": "Zr", "contact_structure": "hcp", "contact_space_group": "P6_3/mmc", "spin": "none, so any magnetic order is left out", "terminating_element": null, "segregated_element": null, "method": "Periodic cells of alternating semiconductor and contact, each with two interfaces and its own orientation of the contact, which takes the strain. The learned potential PET-MAD chose each cell's endings and arrangement. Our DFT code then relaxed all but the semiconductor's middle in r²SCAN (PAW, 480 eV). A barrier joins r²SCAN's Fermi level to the bulk's HSE06 band edges through the electrostatic potential in that middle, with spin–orbit coupling in the valence edge. It is the named face's, and the interface energy is the mean of that face's and the opposite one's. The interface energy is against the bulk semiconductor and the strained contact, whose strain energy is the learned potential's, at the chemical potentials given, and against the pure element for any added atoms. A relaxation has settled once its forces are under 0.12 eV/Å and the next step promises under 0.03 eV, or once they are under 0.35 eV/Å and two steps have gained under 0.03 eV.", "check_against_measurements": {"summary": "The calculated electron barriers were compared with 84 published values, for cleanly laid metals and a few silicides on 16 semiconductors, and their difference between two semiconductors under one contact was 0.42 eV off (root mean square), or 0.38 eV without two partly finished cases. Diamond, SiC, GaN and ZnO were then set aside, as their barriers had been 0.6 to 1.2 eV off in separate checks of changing the contact, and on the other eleven it was 0.30 eV off, against 0.58 eV for predicting none, with barriers that were 0.16 eV too low on average, and nearly 0.4 eV on ZnS, ZnTe and CdTe. The difference between two contacts on one III–V crystal was worse than predicting none, and so was that between two nitrides or other such compounds on Si or Ge. On Ge, counting a later comparison, six of the seven contacts that were calculated under 0.35 eV measure 0.49 to 0.60. The ordered alloys, InAs, GaSb, AlSb, AlP, BP, BAs, BeTe, CdSe, the polar faces of CdS, compound contacts on any of these but Si and Ge, hole barriers, interface energies and the effect of changing the face are unchecked.", "properties": {"electron barrier": {"bar": "missed, with an error in a change of 0.42 eV, against a bar of 0.40 and 1.50 for predicting no change, once two partly finished cases are counted", "least_change_taken_as_resolved": "0.45 eV"}}, "failed": {"a barrier's change between two contacts on one III–V crystal": "an error in a change of 0.22 eV, against a bar of 0.40 and 0.17 for predicting no change", "a barrier's change between two nitrides or other such compounds on Si or Ge": "an error in a change of 0.36 eV, against a bar of 0.40 and 0.26 for predicting no change"}}, "notes": ["on this polar face the barrier is rough, as the potential's slope in the semiconductor's middle is followed in a straight line to the face", "every interface is clean and at 0 K; the search lets the outer 3 to 4 Å of each crystal mix, which for a reactive metal can take up most or all of the contact, as that may be only 11 Å thick", "the search is short and can miss the lowest arrangement, and the barriers have no image lowering or band bending", "the k-mesh is shifted to leave out the zone's centre, so states at a band's very edge aren't sampled; a negative barrier means that the Fermi level lies in the band, and its size is rough", "VASP supplied the band edges' small steps from the k-mesh to the true extrema, and the spin–orbit shift", "the search could add or remove outer atoms, so the element that meets the contact needn't be the one that usually ends this face"], "caution": "Some of these results are doubtful; see the notes after them.", "electron_barrier_eV": -0.5, "hole_barrier_eV": 2.67, "hse06_band_gap_eV": 2.16, "interface_energy_J_per_m2": -1.98, "values_are": "means over the cells", "cells_without_a_result": 0, "barrier_standard_error_eV": 0.14, "barrier_standard_error_is": "from the 0.14 eV by which such a contact's cells usually scatter", "chemical_potentials_against_the_elements_eV": {"Cd": -0.81, "S": -0.81, "Zr": 0.0}, "cells": [{"contact_face": "(0001)", "contact_strains_percent": [-2.8, -2.8], "area_angstrom2": 60.2, "formula": "Cd26S34Zr40", "electron_barrier_eV": -0.5, "hole_barrier_eV": 2.67, "interface_energy_J_per_m2": -1.98, "rough_electron_barrier_at_the_opposite_face_eV": 0.06, "depth_of_the_deepest_atom_whose_bonding_differs_from_the_bulks_angstrom": 3.9, "k_mesh": [4, 4, 1], "largest_force_eV_per_angstrom": 0.082, "relaxation_settled": true, "thickest_mixed_layer_angstrom": 2.7, "contact_atoms": 40, "contact_atoms_over_3.6_angstrom_from_the_semiconductors": 15, "structure_from_the_learned_potential": {"lattice_angstrom": [[8.341, 0.0, 0.0], [-4.17, 7.223, 0.0], [-4.836, 3.299, 39.902]], "species": ["Zr", "Zr", "Zr", "Zr", "Zr", "Zr", "Zr", "S", "S", "Zr", "Zr", "Zr", "Zr", "Zr", "S", "Zr", "S", "Zr", "Cd", "Cd", "S", "S", "S", "S", "Cd", "Cd", "Cd", "Cd", "S", "S", "S", "S", "Cd", "Cd", "Cd", "Cd", "S", "S", "S", "S", "Cd", "Cd", "Cd", "Cd", "S", "S", "S", "S", "Cd", "Cd", "Cd", "Cd", "S", "S", "S", "S", "Cd", "Cd", "Cd", "Cd", "S", "S", "S", "S", "Cd", "Cd", "Cd", "Cd", "S", "S", "S", "S", "Zr", "Zr", "Zr", "Zr", "Zr", "S", "S", "Zr", "Zr", "Zr", "Zr", "Zr", "Zr", "Zr", "Zr", "Zr", "Zr", "Zr", "Zr", "Zr", "Zr", "Zr", "Zr", "Zr", "Zr", "Zr", "Zr", "Zr"], "cartesian_positions_angstrom": [[1.425, 6.831, -16.336], [0.95, 3.61, -16.271], [3.17, 1.471, -16.22], [6.337, 2.577, -16.185], [3.891, 4.488, -16.162], [0.323, 0.207, -15.822], [-1.34, 5.522, -15.68], [6.808, 0.79, -14.231], [2.535, 3.251, -14.118], [1.513, 5.724, -13.564], [-0.189, 2.968, -13.552], [4.768, 1.996, -13.499], [2.256, 0.528, -13.392], [4.863, 4.91, -13.273], [-0.977, 5.364, -12.972], [7.907, 0.495, -11.793], [3.06, 5.374, -11.54], [2.347, 3.021, -11.464], [4.4, 0.476, -11.113], [6.15, 2.999, -11.127], [-0.05, 0.154, -9.113], [2.113, 3.476, -8.919], [0.042, 7.082, -8.724], [6.207, 3.696, -8.739], [2.228, 5.943, -8.061], [-2.225, 6.143, -8.049], [-0.048, 2.451, -8.004], [4.224, 2.295, -7.993], [2.085, 6.019, -5.5], [4.17, 2.408, -5.5], [-2.085, 6.019, -5.5], [0.0, 2.408, -5.5], [0.0, 0.0, -4.666], [-2.085, 3.612, -4.666], [4.17, 0.0, -4.666], [2.085, 3.612, -4.666], [0.0, 0.0, -2.112], [-2.085, 3.612, -2.112], [4.17, 0.0, -2.112], [2.085, 3.612, -2.112], [2.085, 6.019, -1.277], [4.17, 2.408, -1.277], [-2.085, 6.019, -1.277], [0.0, 2.408, -1.277], [2.085, 6.019, 1.277], [4.17, 2.408, 1.277], [-2.085, 6.019, 1.277], [0.0, 2.408, 1.277], [0.0, 0.0, 2.112], [-2.085, 3.612, 2.112], [4.17, 0.0, 2.112], [2.085, 3.612, 2.112], [0.0, 0.0, 4.666], [-2.085, 3.612, 4.666], [4.17, 0.0, 4.666], [2.085, 3.612, 4.666], [2.085, 6.019, 5.5], [4.17, 2.408, 5.5], [-2.085, 6.019, 5.5], [0.0, 2.408, 5.5], [2.135, 6.088, 8.054], [4.161, 2.404, 8.073], [-2.13, 5.856, 8.105], [0.008, 2.483, 8.097], [-0.067, 7.175, 8.336], [2.094, 3.659, 8.831], [0.07, 0.062, 8.812], [6.231, 3.467, 9.125], [2.7, 4.324, 11.237], [0.369, 0.226, 11.341], [6.043, 3.304, 11.653], [4.55, 0.277, 12.438], [4.712, 5.292, 12.814], [6.928, 1.202, 12.881], [3.712, 2.702, 12.932], [1.183, 5.144, 13.043], [2.027, 0.455, 13.298], [0.821, 2.669, 13.876], [-1.378, 5.27, 14.131], [4.799, 0.365, 15.21], [3.058, 5.596, 15.523], [5.53, 3.437, 15.586], [-0.48, 1.404, 15.826], [2.606, 2.357, 15.899], [0.257, 4.42, 15.936], [-2.346, 6.562, 16.137], [1.347, 1.156, 18.554], [4.539, 1.991, 18.325], [2.109, 4.125, 18.461], [-0.316, 6.311, 18.358], [-1.012, 3.199, 18.418], [4.958, 5.071, 18.445], [6.821, -0.076, 18.362], [-2.166, 6.539, 21.036], [5.026, 0.362, 21.1], [2.587, 2.394, 21.165], [0.188, 4.545, 20.996], [-0.468, 1.41, 21.104], [5.532, 3.361, 21.223], [3.232, 5.422, 21.165]]}, "structure_relaxed_in_r2scan": {"lattice_angstrom": [[8.341, 0.0, 0.0], [-4.17, 7.223, 0.0], [-4.854, 3.313, 39.854]], "species": ["Zr", "Zr", "Zr", "Zr", "Zr", "Zr", "Zr", "S", "S", "Zr", "Zr", "Zr", "Zr", "Zr", "S", "Zr", "S", "Zr", "Cd", "Cd", "S", "S", "S", "S", "Cd", "Cd", "Cd", "Cd", "S", "S", "S", "S", "Cd", "Cd", "Cd", "Cd", "S", "S", "S", "S", "Cd", "Cd", "Cd", "Cd", "S", "S", "S", "S", "Cd", "Cd", "Cd", "Cd", "S", "S", "S", "S", "Cd", "Cd", "Cd", "Cd", "S", "S", "S", "S", "Cd", "Cd", "Cd", "Cd", "S", "S", "S", "S", "Zr", "Zr", "Zr", "Zr", "Zr", "S", "S", "Zr", "Zr", "Zr", "Zr", "Zr", "Zr", "Zr", "Zr", "Zr", "Zr", "Zr", "Zr", "Zr", "Zr", "Zr", "Zr", "Zr", "Zr", "Zr", "Zr", "Zr"], "cartesian_positions_angstrom": [[1.338, 6.877, -16.312], [0.979, 3.717, -16.337], [3.094, 1.475, -16.259], [6.397, 2.55, -16.189], [3.856, 4.445, -16.241], [0.334, 0.129, -15.775], [-1.344, 5.512, -15.754], [6.83, 0.777, -14.205], [2.547, 3.24, -14.174], [1.555, 5.714, -13.57], [-0.168, 2.953, -13.587], [4.775, 2.013, -13.576], [2.286, 0.543, -13.409], [4.905, 4.918, -13.331], [-0.939, 5.375, -13.057], [7.902, 0.51, -11.794], [3.141, 5.367, -11.577], [2.362, 3.037, -11.491], [4.453, 0.508, -11.148], [6.21, 2.998, -11.178], [-0.081, 0.142, -9.084], [2.094, 3.473, -8.922], [0.021, 7.096, -8.725], [6.188, 3.686, -8.747], [2.189, 5.935, -8.087], [-2.234, 6.14, -8.085], [-0.067, 2.449, -8.029], [4.19, 2.307, -8.02], [2.085, 6.019, -5.5], [4.17, 2.408, -5.5], [-2.085, 6.019, -5.5], [0.0, 2.408, -5.5], [0.0, 0.0, -4.666], [-2.085, 3.612, -4.666], [4.17, 0.0, -4.666], [2.085, 3.612, -4.666], [0.0, 0.0, -2.112], [-2.085, 3.612, -2.112], [4.17, 0.0, -2.112], [2.085, 3.612, -2.112], [2.085, 6.019, -1.277], [4.17, 2.408, -1.277], [-2.085, 6.019, -1.277], [0.0, 2.408, -1.277], [2.085, 6.019, 1.277], [4.17, 2.408, 1.277], [-2.085, 6.019, 1.277], [0.0, 2.408, 1.277], [0.0, 0.0, 2.112], [-2.085, 3.612, 2.112], [4.17, 0.0, 2.112], [2.085, 3.612, 2.112], [0.0, 0.0, 4.666], [-2.085, 3.612, 4.666], [4.17, 0.0, 4.666], [2.085, 3.612, 4.666], [2.085, 6.019, 5.5], [4.17, 2.408, 5.5], [-2.085, 6.019, 5.5], [0.0, 2.408, 5.5], [2.128, 6.065, 8.047], [4.136, 2.396, 8.056], [-2.13, 5.867, 8.092], [0.007, 2.439, 8.075], [-0.06, 7.171, 8.407], [2.065, 3.632, 8.899], [0.052, 0.035, 8.905], [6.234, 3.459, 9.1], [2.727, 4.328, 11.252], [0.426, 0.164, 11.411], [6.065, 3.241, 11.607], [4.607, 0.237, 12.518], [4.759, 5.195, 12.859], [6.996, 1.163, 12.945], [3.744, 2.65, 12.881], [1.216, 5.114, 13.077], [2.095, 0.408, 13.384], [0.846, 2.632, 13.868], [-1.363, 5.212, 14.179], [4.862, 0.406, 15.297], [3.057, 5.588, 15.502], [5.541, 3.404, 15.601], [-0.4, 1.37, 15.868], [2.643, 2.374, 15.88], [0.297, 4.391, 15.946], [-2.289, 6.567, 16.183], [1.304, 1.262, 18.552], [4.465, 1.969, 18.336], [2.08, 4.127, 18.512], [-0.25, 6.29, 18.349], [-1.093, 3.259, 18.406], [4.841, 5.038, 18.388], [6.8, -0.059, 18.294], [-2.22, 6.605, 20.874], [5.02, 0.426, 21.106], [2.554, 2.497, 21.203], [0.119, 4.633, 21.021], [-0.507, 1.543, 21.04], [5.469, 3.421, 21.175], [3.209, 5.514, 21.133]]}}], "notes_on_the_results": {"notes": ["in cell 1 the two interfaces together are rich in the semiconductor's anions, as the search could choose among a face's endings and add atoms; a real contact with fewer to draw on could have another barrier", "the chemical potentials given are in the middle of the range that the two crystals allow; the search could add or remove atoms at those, as if from a reservoir, and the interface energy includes what that gained; had the two crystals been their only source, with pure elements left over, the same cells would give about −1.1 J/m², or less if those elements reacted in turn", "at electron barriers under 0.18 eV the Fermi level is inside r²SCAN's own conduction band, whose electrons may hold the barrier up", "in its cell the two crystals have mixed, so the interface isn't abrupt: the barrier there is that of the mixed layer found, and not of the contact's own crystal and face, and the interface energy includes the heat of that reaction, as far as this thin cell and short search let it go", "the calculated gap is 0.2 to 0.4 eV narrower than the measured one"]}, "run_times": ["structure search with the learned potential PET-MAD, 2 runs (100 to 171 atoms): 372 to 887 s each on 16 vCPUs (AMD EPYC, Intel Xeon).", "r²SCAN relaxation in our DFT code (100 atoms): 132 s on 16 vCPUs (AMD EPYC).", "r²SCAN single point in our DFT code (100 atoms): 555 s on 16 vCPUs (AMD EPYC)."]}